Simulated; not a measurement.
{"formula": "Rh5Sn3", "space_group": "Pbam", "property": "optical response and colour of a metal", "method": {"name": "r²SCAN", "program": "dft", "known_error": "In our tests on 21 metals, its reflectance near 633 nm missed the measured one by 4 percentage points in the median, but by 19 to 28 in copper, TiN and AuAl₂, and in an earlier test by 38 in VN."}, "notes": ["The spectrum is that of independent particles, without local fields or spin–orbit coupling. The free electrons' damping isn't calculated, but taken as 0.1 eV. The transitions between bands are smeared by 0.1 eV, and their lifetimes, which would smooth peaks and dips, are left out.", "A reflectance is a flat surface's at normal incidence, and the colour is that of its mirror reflection in daylight. They and ε are means over polarisations. The film is free-standing and has that mean ε, and the sunlight is AM1.5G. The sphere is far smaller than the wavelength, and a value for a range is a mean over photon energy.", "The lowest plasmon is taken as the first energy at which ε₁ rises through zero with an ε₂ under 2, or under 5 if that zero is sharp. The strongest peak of energy loss can lie far higher. Over 8 eV ε₁ often grazes zero, so the plasmon can be many eV wide, and another zero could have counted. Its energy hasn't been tested against measurement."], "structure": {"cell": {"a": 5.601, "b": 10.955, "c": 4.169}, "sites": [["Rh", "2a", 0, 0, 0], ["Rh", "4g", 0.087, 0.261, 0], ["Rh", "4h", 0.1872, 0.6076, 0.5], ["Sn", "2c", 0, 0.5, 0], ["Sn", "4h", 0.1567, 0.8544, 0.5]], "relaxed_in": "r²SCAN", "starting_structure": "a calculated one, made by putting other elements into a structure from the Materials Project or the Crystallography Open Database and relaxing it with the learned potential PET-OMat"}, "values": {"unscreened_plasma_energy_of_free_electrons_eV": 2.18, "least_unscreened_plasma_energy_over_polarisations_eV": 1.99, "polarisation_of_plasmon_and_onset": "along b", "lowest_plasmon_eV": 18.8, "interband_onset_eV": null, "reflectance_percent": {"450 nm": 53, "550 nm": 59, "633 nm": 62, "650 nm": 63}, "permittivity_at_633_nm": {"ε1": -5.0, "ε2": 25}, "interband_ε2": {"0.5 eV": 42, "0.75 eV": 38, "1 eV": 54, "1.25 eV": 45, "1.5 eV": 40, "2 eV": 24, "3 eV": 11, "5 eV": 8.4}, "plasmonic_quality_−ε1/ε2_at_633_nm": 0.2, "colour_CIELAB": {"L*": 81, "a*": -1, "b*": 5, "C*": 5}, "sunlight_absorbed_by_an_opaque_piece_percent": 40, "daylight_through_a_10_nm_film_percent": 20, "width_of_hyperbolic_range_eV": 0.0, "absorption_of_a_small_sphere_in_water_um2_per_um3": {"400 to 700 nm": 17, "700 to 1350 nm": 3.2}, "mean_interband_ε2_from_800_to_2500_nm": 44}, "ground_state": {"method": "r²SCAN", "program": "dft", "energy_above_hull_meV_per_atom": 4, "magnetic_order": "none"}, "notes_on_the_results": {"notes": ["The free electrons' plasma energy is 2.18 eV (2.0 along a, 2.4 along b and 2.1 along c). The plasmon is given for light polarised along b, where the crystal conducts best. That polarisation's ε₁ first rises through zero at 0.36 eV, but with an ε₂ of 71 that is too damped to count as a plasmon. The lowest zero that is sharp, or has little loss, is the plasmon at 18.80 eV.", "Up to 8 eV, the mean ε₂ of the transitions between bands has a local peak of 57 at 1.1 eV. For light polarised along b, the ε₂ of the transitions between bands is already over 1 at 0.3 eV, the lowest energy that is looked at, so no onset is given. A clear window, in which it stays under 1 just above the plasmon, is looked for only where the plasmon lies under 5 eV.", "At 633 nm, by axis, ε is 2.3 + 27i along a, −9.6 + 22i along b and −7.7 + 25i along c. Depending on the polarisation, it reflects 57% along a, 65% along b and 64% along c, a contrast of 7 points by the unrounded values.", "The absorption of a small sphere of it in water has no strong, clear peak between 0.5 and 5 eV, but rises to 45 μm² per μm³ by 5 eV. The sphere's plasmon needs ε₁ near −3.5 and a small ε₂.", "From 1.56 eV to 2.25 eV, ε₁ is negative for one polarisation and positive for another, and that is the widest of several such stretches. But to count as hyperbolic it has to be larger in size than ε₂ in both, and no such range is 0.05 eV wide. Within that stretch it comes nearest at 1.88 eV, where ε is 3.2 + 27i along a, −11 + 24i along b and −9.5 + 28i along c."]}, "run_times": {"this_property": ["r²SCAN single point with independent-particle optics (16 atoms, 240 k-points, 120-point k-mesh for the optics, 255 bands, k·p interpolation between the k-points): 4.6 min on 4 vCPUs (Intel Xeon)."]}}